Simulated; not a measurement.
{"property": "core-level binding energies and their shifts (XPS)", "surface": "bare Ir(111)", "species": "HfI4 (hafnium tetraiodide), adsorbed whole. Its Hf is bonded to 4 Ir of the surface; 1 of its I is bonded to 3 Ir of the surface; 3 of its I are each bonded to 1 Ir of the surface.", "structure_from": "r²SCAN+rVV10 in our DFT code relaxed it, after a search with a learned potential. It's the lowest structure found in which the adsorbate stays whole, but the search also met a lower product of a reaction. In that functional it lies at -4.25 eV from the clean slab and the free adsorbate.", "series": ["Core levels after adsorption of compounds of Hf on bare Ir(111), changing the ligands", "Core levels after adsorption of HfI4 on the close-packed faces of bare metals, changing the metal"], "slab": "The slab was cut from the bulk crystal, with 4 atomic layers. The lowest 2 are held at the bulk's places. Here its cell has 64 Ir, Hf and 4 I in all, on 1.02 nm², which makes 0.98 of the added species per nm².", "definition": "A binding energy is the energy that takes one electron out of that atom's core shell, with the other electrons relaxed and the nuclei held, as in the main line of an X-ray photoelectron spectrum (XPS). It counts from the Fermi level. For a shift from a gas, the clean face's work function is added. A shift is this line less the other, so that a positive one is a higher binding energy. Its initial-state part is the change in the depth of the shell's Kohn–Sham level without a hole, and its final-state part is the rest, which is negative where the hole is better screened. Satellites, multiplets and vibrations are left out.", "method": "Plane-wave PAW DFT in VASP 6.6.1, in r²SCAN, RPBE and PBEsol, all on that one structure, with a cutoff of 450 eV, real-space projectors, Gaussian smearing of 0.15 eV, a shifted 3×3 mesh, and the Coulomb kernel cut off across the vacuum. The PAW files are Ir, Hf_sv_GW and I. Each energy is the difference of two self-consistent total energies, with and without the hole (ΔSCF). The hole is spherical and has no spin, and the rest of the core is frozen. The runs have no spin. The electron goes to the Fermi level. Our own classical correction, for a charge and its mirror image with the calculated dipole, takes out the repulsion of the hole's periodic images. Charges are Bader's, from critic2, and count the hole's own. They're only a rough guide to a shift, since a hole makes its atom's basin swell, and the border between two atoms of one element moves easily. So a species' gain of Bader electrons overstates what the hole draws from the slab, most of all where its atom is bonded to the surface. A bond here is a distance within about 0.4 Å of the sum of two covalent radii.", "scale": "The calculation gives only differences, so each functional is made to match one measured line of each element, which no shift depends on: Hf 4f7/2 at 14.2 eV from the Fermi level in hafnium (as given by the X-Ray Data Booklet); I 3d5/2 at 627.56 eV in HI gas (as given by Beach, 1985); Ir 4f7/2 at 60.8 eV from the Fermi level in iridium (as given by the X-Ray Data Booklet).", "known_errors": "Our lab check was on faces of metals, clean and with atoms or small molecules. r²SCAN missed 19 measured shifts of the substrate's own top atoms by 0.07 eV on average, or 20% of their mean size (RPBE by 0.06 eV and PBEsol by 0.06 eV), and by 0.1 at most, and had the right sign in 15 of the 15 of 0.2 eV or more. It missed 34 binding energies by 0.20 eV on average, or 0.05% (RPBE by 0.26 eV and PBEsol by 0.27 eV), and by 0.7 at most. In a change of those from one species or surface to another it missed by 0.29 eV, or 23% of the changes' mean size. That met our own marks. It had no case like this one, with such a species on this sort of substrate, so these values' errors may be larger. A transition metal's own line in a compound is less sure: r²SCAN missed 6 measured shifts of Ti, Cr, Fe and Co between gases by 0.45 eV on average, or 18% (HSE06 by 0.30 eV). The scale of Hf is set in a metallic crystal, and carries over to other materials less well. On such scales r²SCAN's binding energies of gases were off from measurements by -0.1 to +0.1 eV for Sn, -1.2 to -0.3 eV for Ti, -1.1 to -0.3 eV for Cr, +0.3 to +0.4 eV for Fe and +0.2 to +0.9 eV for Co (at most 0.3%), and no other element was tested. A distance between such a line and another element's has that error too, and shifts between like compounds should be surer. On the molecules by which we chose the PAW files, r²SCAN's shifts differed on average from those of all-electron PySCF, whose whole core relaxes, by 0.04 eV for Hf (2%; 3 molecules; 0.25 eV in the final-state part alone) and 0.05 eV for I (1%; 3 molecules; 0.32 eV in the final-state part alone). No all-electron calculation has tested the frozen core of Ir. In tests on Al, Cu or Ru, a line moved by 0.02 eV on average and 0.07 at most with the holes twice as far apart, at the same coverage (6 holes, in PBEsol); by 0.01 eV on average and 0.02 at most with a finer k-mesh (6 holes, in PBEsol); by 0.04 eV on average and 0.14 at most with a cutoff of 600 eV and exact projectors (6 holes, in r²SCAN). At the top of a tall species the holes' distance moved one by 0.11 eV. No thicker slab of a metal was tested. No shift of a surface species from a free molecule was checked against measurements, and such a one also has the error of the face's vacuum level. The lines are for this coverage, and include the field of the species in the other cells. In three PBEsol tests outside metals, a quarter of the coverage moved a line by 0.14 to 0.37 eV, or 14 to 27% of the species' change to the vacuum level. A line also depends on its structure: bonds 0.02 Å shorter moved one molecule's Hf 4f by 0.22 eV.", "doubts_on_the_structure": ["It counts as whole, but has 1 Hf–I bond stretched by over 18%, and so has gone part of the way to a reaction."], "substrate": {"about": "Its own lines are of a hole in a supercell of 64 atoms of the bulk crystal, at the slab's calculated lattice. The scales' crystals have lattices of their own, so even a pure metal's line can differ a little from the one that sets its scale.", "binding_energy_eV": {"Ir 4f7/2": {"r²SCAN": 60.81, "RPBE": 60.81, "PBEsol": 60.81}}, "clean_face's_work_function_eV": {"r²SCAN": 5.56, "RPBE": 5.35, "PBEsol": 5.64}, "work_function_with_the_species_in_r²SCAN_eV": 4.44}, "lines": [{"line": "Hf 4f7/2", "atom": "Hf1", "which_is": "Hf in HfI4, bonded to 4 I, and to 4 Ir of the surface", "atoms_like_it_with_itself": 1, "bond_lengths_ang": {"I": [2.82, 2.83, 3.03, 3.33], "surface Ir": [2.45, 2.7, 3.17, 3.19]}, "height_over_the_clean_face's_outermost_heavy_atom_ang": 2.2, "binding_energy_eV": {"r²SCAN": 15.49, "RPBE": 15.36, "PBEsol": 15.31}, "shifts": [{"from": "free HfI4's Hf bonded to 4 I", "eV": {"r²SCAN": -2.24, "RPBE": -2.21, "PBEsol": -2.0}, "initial-state_part_in_r²SCAN_eV": 0.01, "final-state_part_in_r²SCAN_eV": -2.25}], "in_r²SCAN": {"bader_charge_without_and_with_the_hole_e": [1.78, 1.44], "species'_gain_of_bader_electrons_with_the_hole": 1.14, "correction_for_the_hole's_images_already_included_eV": 0.0}}, {"line": "I 3d5/2", "atom": "I2", "which_is": "I in HfI4, bonded to Hf, and to 3 Ir of the surface", "atoms_like_it_with_itself": 1, "bond_lengths_ang": {"Hf": [3.33], "surface Ir": [2.71, 2.81, 2.81]}, "height_over_the_clean_face's_outermost_heavy_atom_ang": 2.3, "binding_energy_eV": {"r²SCAN": 619.98, "RPBE": 620.03, "PBEsol": 620.04}, "shifts": [{"from": "free HfI4's I bonded to Hf", "eV": {"r²SCAN": -0.76, "RPBE": -0.84, "PBEsol": -0.64}, "initial-state_part_in_r²SCAN_eV": 2.1, "final-state_part_in_r²SCAN_eV": -2.86}], "in_r²SCAN": {"bader_charge_without_and_with_the_hole_e": [-0.09, 0.09], "species'_gain_of_bader_electrons_with_the_hole": 0.88, "correction_for_the_hole's_images_already_included_eV": 0.0}}, {"line": "I 3d5/2", "atom": "I3", "which_is": "I in HfI4, bonded to Hf, and to Ir of the surface", "atoms_like_it_with_itself": 3, "bond_lengths_ang": {"Hf": [2.82], "surface Ir": [2.8]}, "height_over_the_clean_face's_outermost_heavy_atom_ang": 2.9, "binding_energy_eV": {"r²SCAN": 619.57, "RPBE": 619.62, "PBEsol": 619.61}, "shifts": [{"from": "free HfI4's I bonded to Hf", "eV": {"r²SCAN": -1.17, "RPBE": -1.25, "PBEsol": -1.07}, "initial-state_part_in_r²SCAN_eV": 1.19, "final-state_part_in_r²SCAN_eV": -2.36}], "in_r²SCAN": {"bader_charge_without_and_with_the_hole_e": [-0.37, 0.03], "species'_gain_of_bader_electrons_with_the_hole": 0.76, "range_of_the_like_atoms'_initial-state_shifts_from_this_one_eV": [-0.12, 0.06], "correction_for_the_hole's_images_already_included_eV": -0.01}}, {"line": "Ir 4f7/2", "atom": "Ir4", "which_is": "surface Ir bonded to 9 Ir, and to I and Hf of the species", "atoms_like_it_with_itself": 3, "bond_lengths_ang": {"Ir": "2.69 to 2.77", "species I": [2.8], "species Hf": [3.17]}, "height_over_the_clean_face's_outermost_heavy_atom_ang": 0.1, "binding_energy_eV": {"r²SCAN": 60.42, "RPBE": 60.42, "PBEsol": 60.44}, "shifts": [{"from": "the substrate's own line", "eV": {"r²SCAN": -0.39, "RPBE": -0.38, "PBEsol": -0.37}, "initial-state_part_in_r²SCAN_eV": -0.43, "final-state_part_in_r²SCAN_eV": 0.04}], "in_r²SCAN": {"bader_charge_without_and_with_the_hole_e": [-0.11, -0.24], "range_of_the_like_atoms'_initial-state_shifts_from_this_one_eV": [-0.08, 0.05], "correction_for_the_hole's_images_already_included_eV": 0.0}}, {"line": "Ir 4f7/2", "atom": "Ir5", "which_is": "surface Ir bonded to 9 Ir, and to I of the species", "atoms_like_it_with_itself": 3, "bond_lengths_ang": {"Ir": "2.65 to 2.79", "species I": [2.81]}, "height_over_the_clean_face's_outermost_heavy_atom_ang": 0.0, "binding_energy_eV": {"r²SCAN": 60.4, "RPBE": 60.41, "PBEsol": 60.42}, "shifts": [{"from": "the substrate's own line", "eV": {"r²SCAN": -0.41, "RPBE": -0.4, "PBEsol": -0.39}, "initial-state_part_in_r²SCAN_eV": -0.41, "final-state_part_in_r²SCAN_eV": 0.0}], "in_r²SCAN": {"bader_charge_without_and_with_the_hole_e": [-0.05, -0.2], "range_of_the_like_atoms'_initial-state_shifts_from_this_one_eV": [-0.03, 0.04], "correction_for_the_hole's_images_already_included_eV": 0.0}}, {"line": "Ir 4f7/2", "atom": "Ir6", "which_is": "surface Ir bonded to 9 Ir, and to Hf of the species", "atoms_like_it_with_itself": 1, "bond_lengths_ang": {"Ir": "2.65 to 2.77", "species Hf": [2.45]}, "height_over_the_clean_face's_outermost_heavy_atom_ang": 0.0, "binding_energy_eV": {"r²SCAN": 60.51, "RPBE": 60.51, "PBEsol": 60.51}, "shifts": [{"from": "the substrate's own line", "eV": {"r²SCAN": -0.29, "RPBE": -0.3, "PBEsol": -0.3}, "initial-state_part_in_r²SCAN_eV": -0.5, "final-state_part_in_r²SCAN_eV": 0.21}], "in_r²SCAN": {"bader_charge_without_and_with_the_hole_e": [-0.35, -0.47], "correction_for_the_hole's_images_already_included_eV": 0.0}}], "agreement_of_the_functionals": {"shifts_whose_sign_they_agree_on": 6, "shifts_whose_sign_they_disagree_on": 0, "their_mean_span": "0.11 eV, or 13% of the shifts' mean size"}, "clean_face's_top_atoms'_binding_energies_in_r²SCAN_eV": ["Ir bonded to 9 Ir, 0.0 Å deep: 60.34", "Ir bonded to 12 Ir, 2.2 Å deep: 60.96"], "structure": {"about": "In Å, with z along the outward normal. The atoms with lines are numbered, and the rest of the species and the slab's nearest atoms follow.", "cell_ang": [[10.844, 0.0, 0.0], [-5.422, 9.391, 0.0], [0.0, 0.0, 20.0]], "atoms": ["Hf1 0.00 0.00 0.00", "I2 2.26 -2.44 0.13", "I3 -2.05 -1.80 0.73", "Ir4 2.22 0.88 -2.08", "Ir5 3.61 -1.51 -2.15", "Ir6 -0.53 0.88 -2.22", "I -1.65 2.49 0.55", "I 2.41 1.32 0.68", "Ir 4.89 -0.74 -4.34", "Ir 6.26 -1.52 -2.19", "Ir -1.86 3.16 -2.11", "Ir 0.85 1.62 -4.37", "Ir -1.88 1.62 -4.39", "Ir -0.49 -0.75 -4.32", "Ir 4.93 0.84 -2.20", "Ir 3.57 3.21 -2.20", "Ir 0.82 -1.51 -2.09", "Ir 3.55 -3.08 -4.36", "Ir 2.19 -0.72 -4.32", "Ir 0.86 3.22 -2.20", "Ir 4.94 -3.86 -2.20", "Ir 2.19 -3.89 -2.16", "Ir -3.26 0.85 -2.21", "Ir 3.55 1.61 -4.36", "Ir -1.90 -1.52 -2.06"]}, "run_times": ["the ground state of a slab in VASP, in PBEsol and then RPBE and then r²SCAN (69 atoms): 1,737 s on 16 vCPUs (AMD EPYC).", "a core hole of a slab in VASP, in PBEsol and then RPBE and then r²SCAN, 6 runs (69 atoms): 1,495 to 2,947 s each on 16 vCPUs (AMD EPYC)."]}